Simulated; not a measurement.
{"formula": "Zr3Hg", "space_group": "Pm-3n", "property": "electron–phonon coupling and superconductivity", "method": {"name": "Harmonic phonons and their coupling to the electrons by linear response in r²SCAN, without spin–orbit coupling, and then the isotropic Eliashberg equations, with an assumed μ* of 0.13, the conventional value (arXiv:cond-mat/9604124), which we take at the phonons' root mean square energy", "program": "our DFT code", "known_error": "In our tests on 39 superconductors it gave 0.3 to 5.5 times the measured transition temperature, and typically 1.3 times, on 20 its λ was typically 1.5 times the value inferred from experiment, and a few metals that hardly superconduct, or don't, got transitions of up to 12 K."}, "notes": ["The mesh of phonons stands for a supercell 11 Å wide. The electrons' smearing of 0.4 eV, with which the phonons were calculated, can hide a weak charge-density wave. For the sums over the Fermi surface, the phonons and their coupling were interpolated onto a much denser mesh.", "Spin–orbit coupling is left out, which may matter with Hg.", "A transition temperature of zero means that none was found down to 0.1 K."], "caution": "The crystal's structure or ground state is in some doubt; see the notes after the results.", "values": {"electron_phonon_coupling_lambda": 0.33, "lambda_by_the_element_that_moves": {"Zr": 0.25, "Hg": 0.08}, "three_lowest_branches_share_of_lambda_percent": 14, "most_strongly_coupled_share_of_the_zone_that_gives_half_of_lambda_percent": 43, "superconducting_temperature_K": 0.0, "superconducting_temperature_at_other_mu_star_K": {"0.10": 0.16, "0.16": 0}, "superconducting_temperature_anisotropic_K": 0.0, "sommerfeld_coefficient_with_phonon_enhancement_mJ_per_K2_per_mol_of_formula_units": 9.0, "states_of_both_spins_at_fermi_level_per_eV_per_atom": 0.72, "plasma_energy_eV": 3.6, "root_mean_square_fermi_speed_1e6_m_per_s": 0.38, "coupling_weighted_logarithmic_mean_phonon_energy_meV": 15, "coupling_weighted_root_mean_square_phonon_energy_meV": 16, "lambda_times_mean_square_phonon_energy_meV2": 87, "phonon_energy_below_which_half_of_lambda_lies_meV": 16, "highest_phonon_energy_meV": 31}, "structure": {"cell": {"a": 5.584}, "sites": [["Zr", "6c", 0.25, 0, 0.5], ["Hg", "2a", 0, 0, 0]], "relaxed_in": "r²SCAN", "starting_structure": "a measured one from the Crystallography Open Database"}, "ground_state": {"method": "r²SCAN", "program": "our DFT code", "energy_above_hull_meV_per_atom": 0, "magnetic_order": "none"}, "notes_on_the_results": {"notes": ["With an eighth of the points on the mesh for the Fermi surface, λ comes out within 1%. The full mesh's density of states is within 3% of the converged one. The phonons' own mesh wasn't refined.", "The remaining notes are on the crystal's structure and ground state.", "Only estimates put some other structures of this formula higher, so one may still be lower. They rest partly on a stored DFT result in VASP's r²SCAN+D4, shifted by a fit to the scale of our DFT code's r²SCAN, and partly on a structure that a learned potential relaxed, and DFT didn't."]}, "run_times": {"this_property": ["Our DFT code, r²SCAN single point, 2 runs (8 atoms): 4 s (54 k-points) and 12 s (500 k-points) on 4 vCPUs (AMD EPYC).", "Our DFT code, r²SCAN relaxation (8 atoms, 256 k-points, 2 steps): 10 s on 4 vCPUs (AMD EPYC).", "Our DFT code, r²SCAN DFPT electron–phonon coupling with its ground state, Boltzmann resistivity and Eliashberg equations (8 atoms, 6×6×6 k-mesh, 2×2×2 q-mesh, 16×16×16 fine k- and q-mesh): 7.4 min on 16 vCPUs (AMD EPYC).", "Together these used 2.0 vCPU-hours."]}}